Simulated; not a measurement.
{"formula": "NiMn3O8", "space_group": "R-3m", "property": "altermagnetism and spin splitting", "method": {"name": "r²SCAN+U (U = 2.4 eV on Ni and 1.7 eV on Mn)", "program": "dft", "known_error": "Its classing of a given order agreed with a second analysis for all 137 antiferromagnets in our tests, so it is as sure as the calculated order and structure."}, "notes": ["The remaining notes are on the crystal's structure and ground state.", "In our tests on oxides, the gap in r²SCAN with a U missed measured ones by 0.5 eV on average, and was about as often too wide as too narrow.", "r²SCAN+U can choose the wrong magnetic order, or give one to a crystal that really has none."], "values": {"is_altermagnet": false, "largest_spin_moment_within_a_sphere_μB": 2.69}, "structure": {"cell": {"a": 5.706, "c": 13.668}, "sites": [["Ni", "3a", 0, 0, 0], ["Mn", "9d", 0.5, 0, 0.5], ["O", "6c", 0, 0, 0.2373], ["O", "18h", 0.1468, 0.8532, 0.0866]], "relaxed_in": "r²SCAN+U (U = 2.4 eV on Ni and 1.7 eV on Mn)", "starting_structure": "a calculated one from the Alexandria database"}, "ground_state": {"method": "r²SCAN+U", "program": "dft", "energy_above_hull_meV_per_atom": 122, "magnetic_order": "antiferromagnetic"}, "notes_on_the_results": {"notes": ["In the calculated order, spins are parallel out to 2.85 Å, and opposed in all of the Mn–Mn pairs at 4.84 Å and in none at 4.94 Å. The real crystal's pattern can be another.", "It isn't an altermagnet, since a translation takes one spin's atoms to the other's, which makes the two spins' bands the same at every k-point. None of the orders that were searched is one.", "The remaining notes are on the crystal's structure and ground state.", "Another structure of this formula, one from the Materials Project in space group R-3m too but with its atoms arranged differently, lies 9 meV per atom below the crystal."]}}